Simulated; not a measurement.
{"formula": "Ce3Au2Sb3", "space_group": "P6_3/mmc", "property": "magnetic moments under pressure", "method": {"name": "r²SCAN+rVV10, from cells of slightly less and more volume with the shape and atoms relaxed, at 0 K", "program": "dft", "known_error": "In our tests of r²SCAN on three strongly magnetic metals, the net moment's fall with pressure was within 12% of the measured one in two of them, but three times too small in YFe₂, and in 29 crystals whose d ln m/d ln V was 1 or more, another meta-GGA found no magnetic order in half, and typically differed by a factor of two in the rest."}, "notes": ["The values leave out spin–orbit coupling.", "The remaining notes are on the crystal's structure and ground state.", "r²SCAN leaves the 4f electron of trivalent Ce at the Fermi level, which can make an insulator a metal. A partly filled 4f shell has several states in r²SCAN, and a calculation can end in one that is up to 0.1 eV per atom above the lowest.", "r²SCAN+rVV10 can give a metal moments that are too large, or that the real one lacks, and can choose the wrong order."], "caution": "Some of these results are doubtful; see the notes after them.", "structure": {"cell": {"a": 4.618, "c": 24.166}, "sites": [["Ce", "2c", "1/3", "2/3", 0.25], ["Ce", "4f", "1/3", "2/3", 0.0759], ["Au", "4e", 0, 0, 0.1884], ["Sb", "2a", 0, 0, 0], ["Sb", "4f", "1/3", "2/3", 0.6535]], "relaxed_in": "r²SCAN+rVV10", "starting_structure": "a calculated one from the Materials Project"}, "values": {"log_moment_slope_with_log_volume": 0.19, "hydrostatic_bulk_modulus_GPa": 67.2}, "ground_state": {"method": "r²SCAN+rVV10", "program": "dft", "energy_above_hull_meV_per_atom": 6, "magnetic_order": "antiferromagnetic", "kind_of_order_is_decided_in_this_method": false}, "notes_on_the_results": {"notes": ["With 2% less and more volume (steps of 0.02 in ln V), and the shape and atoms relaxed, in the same magnetic order, the pressure changes by +1.40 and −1.29 GPa, which is a bulk modulus of 67.2 GPa. Each 1% of volume changes a by 0.24% and c by 0.53%.", "The integral of the spin density's size, which is 0.43 μB per atom, changes by −0.38% when squeezed and by +0.38% when stretched, so d ln m/d ln V is 0.19.", "Its elastic constants didn't settle whether the structure is mechanically stable, and these results are for it with its symmetry kept.", "The remaining notes are on the crystal's structure and ground state.", "The magnetic order is undecided, since the lowest states are too close to rank with confidence.", "An earlier run with moments ended about 43 meV per atom below the ground state that is given, in a state of the electrons that the final runs didn't find again. So the crystal's energy is probably too high by about that, and the differences between its magnetic orders are in doubt.", "The ground state leaves out spin–orbit coupling, which would change its few states at the Fermi level.", "A further run with spin–orbit coupling ended with markedly other moments than the ground state's, which may or may not be the coupling's doing."]}, "run_times": {"this_property": ["r²SCAN+rVV10 relaxation in a fixed cell, with its SCF unconverged (32 atoms, 120 k-points, spin-polarised): 20 min on 16 vCPUs (AMD EPYC).", "r²SCAN+rVV10 relaxation in a fixed cell (32 atoms, 120 k-points, spin-polarised, 3 steps): 39 min on 32 vCPUs (AMD EPYC).", "r²SCAN+rVV10 relaxation in a fixed cell, 5 runs (32 atoms, 120 k-points, spin-polarised): from 12 min (1 step) to 24 min (5 steps) on 16 vCPUs (AMD EPYC), summing to 93 min.", "Together these used 51 vCPU-hours."]}}